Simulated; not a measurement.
{"formula": "MgCoF4", "space_group": "I4_1md", "property": "lattice thermal conductivity", "of": {"temperature_K": 300}, "method": {"name": "the phonons' Boltzmann equation with three-phonon, four-phonon and isotope scattering but none by spins, and wave-like tunnelling between branches, on forces from r²SCAN+U", "program": "The DFT code, phono3py 4.13 and FourPhonon 1.3, with our own scripts for the force constants", "known_error": "In our test of r²SCAN near 300 K on 44 crystals that are bonded in three dimensions, it lay typically 13% above single crystals' measured values and 50% above polycrystals', and one in ten was off by a factor of 2. None of those was a metal or a magnet, or held hydrogen."}, "notes": ["The conductivity is a mean over directions, for the perfect lattice as it is at 0 K, whether or not that survives to this temperature.", "The force constants were fitted to the forces in 118 randomly displaced supercells, with Born charges found by perturbation theory with PBEsol+U, on the crystal as relaxed in that, with a U of 3.32 eV on Co.", "The forces are those of the antiferromagnetic state that was calculated, at 0 K. Heat that the spins carry is left out, and so is their scattering of phonons. That scattering would lower the lattice's part, above all where the spins are disordered. In our test at 300 K, MnF₂, MnO and MnTe, and NiO and Fe₂O₃ with a U, came out at 0.7 to 1.4 times their measured conductivities, but Cr₂O₃ at 3.4 times.", "The strongest bonds set the cubic forces' share, which says little of a loosely held atom.", "The carriers' medians are weighted by the heat that each mode carries, and that of the free path needn't be the product of the other two. These medians follow whichever modes still carry the heat, so more scattering can raise them.", "Branches are counted from the lowest at each wavevector.", "The phonons' mesh has 686 wavevectors, and a listed mode's share of the heat is that of all its equivalent wavevectors together. The modes nearest Γ also stand for the longer waves that the mesh misses, so their shares, and those of the lowest frequencies, depend on the mesh.", "Tunnelling between branches is in the conductivity, and is left out of the shares of the heat and of the medians.", "The crystal is taken as perfectly ordered, and any mixing of its elements on one kind of site, as in a solid solution, would usually lower the conductivity, and greatly if their masses differ widely.", "An element's sites are numbered in the order in which the structure lists them.", "The heat capacity and the diffusivity too are the vibrations' alone.", "Wavevectors q are in the reciprocal axes of the conventional cell.", "The remaining notes are on the crystal's structure and ground state.", "In our tests on five chlorides and bromides, the gap in r²SCAN with a U was up to 1.5 eV too narrow. We have tested no fluoride, whose gap may be several eV too narrow.", "r²SCAN+U can choose the wrong magnetic order, or give one to a crystal that really has none."], "values": {"conductivity_W_per_m_K": 10, "conductivity_by_axis_W_per_m_K": {"a": 9.1, "b": 9.1, "c": 13}, "isotopically_pure_conductivity_W_per_m_K": 10, "conductivity_in_100_nm_grains_W_per_m_K": 7.8, "conductivity_by_axis_within_one_100_nm_grain_W_per_m_K": {"a": 7.0, "b": 7.0, "c": 9.4}, "frequency_below_which_heat_is_carried_in_100_nm_grains_cm-1": {"50%": 108, "90%": 266}, "percent_of_heat_by_the_lowest_three_branches_in_100_nm_grains": 55, "lattice_thermal_diffusivity_mm2_per_s": 3.4, "isochoric_heat_capacity_MJ_per_m3_K": 3.05, "heat_carriers": {"median_free_path_nm": 23, "median_speed_km_per_s": 3.2, "median_lifetime_ps": 6.2, "percent_of_heat_capacity_that_carries_half_the_heat": 2.2}, "frequency_below_which_heat_is_carried_cm-1": {"50%": 93, "90%": 237}, "percent_of_heat_by_frequency_cm-1": {"0 to 50": 15, "50 to 100": 38, "100 to 150": 24, "150 to 200": 9, "200 to 250": 4, "250 to 300": 3, "300 to 350": 3, "over 350": 3}, "percent_of_heat_by_branch": {"1": 28, "2": 22, "3": 15, "4": 7, "5": 3, "6": 5, "7 to 36": 21}, "modes_that_carry_the_most_heat": [{"branch": 3, "at": "q = (1/7, 0, 1/7)", "equivalent_wavevectors": 8, "frequency_cm-1": 72, "speed_km_per_s": 6.6, "lifetime_ps": 12, "percent_of_heat": 3.1}, {"branch": 3, "at": "q = (0, 0, 1/7)", "equivalent_wavevectors": 2, "frequency_cm-1": 55, "speed_km_per_s": 7.1, "lifetime_ps": 32, "percent_of_heat": 2.9}, {"branch": 2, "at": "q = (1/7, 0, 0)", "equivalent_wavevectors": 4, "frequency_cm-1": 25, "speed_km_per_s": 3.4, "lifetime_ps": 59, "percent_of_heat": 2.3}, {"branch": 1, "at": "q = (1/7, 0, 1/7)", "equivalent_wavevectors": 8, "frequency_cm-1": 30, "speed_km_per_s": 3.2, "lifetime_ps": 36, "percent_of_heat": 2.2}, {"branch": 3, "at": "q = (1/7, 0, 0)", "equivalent_wavevectors": 4, "frequency_cm-1": 53, "speed_km_per_s": 7.1, "lifetime_ps": 13, "percent_of_heat": 2.1}, {"branch": 2, "at": "q = (1/7, 0, 1/7)", "equivalent_wavevectors": 8, "frequency_cm-1": 42, "speed_km_per_s": 3.9, "lifetime_ps": 23, "percent_of_heat": 2.1}, {"branch": 1, "at": "q = (1/7, 1/7, 1/7)", "equivalent_wavevectors": 8, "frequency_cm-1": 42, "speed_km_per_s": 3.2, "lifetime_ps": 28, "percent_of_heat": 1.5}, {"branch": 3, "at": "q = (1/7, 1/7, 1/7)", "equivalent_wavevectors": 8, "frequency_cm-1": 81, "speed_km_per_s": 6.2, "lifetime_ps": 7.8, "percent_of_heat": 1.5}], "heat_capacity_weighted_anharmonic_linewidth_percent_of_frequency": 1.7, "cubic_forces_at_classical_thermal_displacements_percent_of_harmonic": 21, "four_phonon_percent_of_heat_carrying_phonons_scattering": 9, "tunnelling_percent_of_conductivity": 6}, "structure": {"cell": {"a": 6.591, "c": 6.232}, "sites": [["Mg", "4a", 0, 0, 0], ["Co", "4a", 0, 0, 0.4971], ["F", "8b", 0, 0.1953, 0.7554], ["F", "8b", 0, 0.1979, 0.2411]], "relaxed_in": "r²SCAN+U (U = 2.3 eV on Co)", "starting_structure": "a calculated one from the Alexandria database"}, "ground_state": {"method": "r²SCAN+U", "program": "dft", "energy_above_hull_meV_per_atom": 2, "magnetic_order": "antiferromagnetic"}, "notes_on_the_results": {"notes": ["The conductivity would be 10% higher without four-phonon scattering, and 1% higher in the relaxation-time approximation.", "Our own correction for the longest sound waves, which phono3py's mesh samples poorly, gives 9% of the conductivity.", "The grains' walls are taken to scatter every phonon. The conductivity in grains includes 0.63 W/(m K) of tunnelling, which was calculated again with the walls' scattering added to the modes' widths. The values by axis within one grain include tunnelling.", "Tunnelling isn't calculated again for the mean values without four-phonon scattering and with one isotope of each element, but is held at 0.63 W/(m K).", "By the fitted force constants, the lowest optical mode at Γ is 71 cm⁻¹, moving the atoms mostly perpendicular to c, with 100% of its kinetic energy on F (53% on F2 and 47% on F1); and the lowest mode of the waves that double the cell, at the zone-boundary point q = (0, 0, 1), is 80 cm⁻¹, moving the atoms mostly perpendicular to c, with 58% of its kinetic energy on Co, 29% on F (18% on F1 and 11% on F2) and 13% on Mg. A mode can be low because its atoms are heavy, so these shares needn't show which atom is held most loosely.", "A separate calculation of its harmonic spectrum, by frozen waves, found no imaginary mode at its own wavevectors."]}, "run_times": {"this_property": ["Drawing of randomly displaced supercells: 2 s on 4 vCPUs (AMD EPYC).", "r²SCAN+U single point, 106 runs (spin-polarised): from 16 s (36 atoms, 12 k-points) to 1.7 min (60 atoms, 2×2×2 k-mesh) on 16 vCPUs, summing to 70 min.", "r²SCAN+U single point, 16 runs (36 atoms, spin-polarised): from 49 s to 76 s (both of those: 9 k-points) on 4 vCPUs (AMD EPYC), summing to 16 min.", "PBEsol+U single point, 5 runs (12 atoms, spin-polarised): from 8 s (32 k-points, light settings) to 24 s (256 k-points) on 4 vCPUs (AMD EPYC), summing to 66 s.", "PBEsol+U search for the lowest filling of the orbitals, 2 runs (12 atoms, 3×3×3 k-mesh, spin-polarised, light settings): 7 to 78 s each on 4 vCPUs (AMD EPYC).", "PBEsol+U relaxation (12 atoms, 4×4×4 k-mesh, spin-polarised, 5 steps): 21 s on 4 vCPUs (AMD EPYC).", "PBEsol+U single point with band energies (12 atoms, 256 k-points, bands at 95 k-points, spin-polarised): 14 s on 16 vCPUs (AMD EPYC).", "PBEsol+U single point with band energies (12 atoms, 256 k-points, bands at 26 k-points, spin-polarised): 27 s on 4 vCPUs (AMD EPYC).", "PBEsol+U DFPT permittivity and Born charges with their ground state (12 atoms, 4×4×4 k-mesh, further k-points of its own for the field's response, spin-polarised): 37 s on 16 vCPUs (AMD EPYC).", "phono3py and FourPhonon, phonon Boltzmann transport with three-phonon scattering and randomly sampled four-phonon processes, after a fit of force constants to given forces (12 atoms, 686 three-phonon q-points): 5.9 min on 16 vCPUs (AMD EPYC).", "Together these used 22 vCPU-hours."]}}